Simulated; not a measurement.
{"formula": "C14H18O6", "space_group": "P-1", "property": "spin–orbit splittings at the band edges", "method": {"name": "r²SCAN with spin–orbit coupling", "program": "dft", "known_error": "In our tests on 11 semiconductors with no atom heavier than tellurium, r²SCAN's split-off energies were typically 5% under the measured ones (in Carrier and Wei, arXiv:cond-mat/0403409), while its gaps are usually too narrow, and its spin splittings have had only one test against measurement (Sakano et al., arXiv:1205.3005)."}, "notes": ["The bands, and so the gap, were made self-consistent with spin–orbit coupling, with no atom moved.", "The crystal has an inversion, which with time reversal keeps every level twofold, so no band's spins are split.", "Coordinates of k are in the reciprocal axes of the conventional cell.", "The remaining notes are on the crystal's structure and ground state.", "In a crystal of molecules, the gap in r²SCAN+rVV10 was typically 35 to 45% narrower than by G₀W₀ in our tests."], "structure": {"cell": {"a": 4.705, "b": 6.625, "c": 10.78, "alpha": 84.29, "beta": 78.96, "gamma": 71.24}, "sites": [["C", "2i", 0.0162, 0.284, 0.2313], ["C", "2i", 0.0889, 0.9148, 0.3307], ["C", "2i", 0.2325, 0.0911, 0.2877], ["C", "2i", 0.2807, 0.7325, 0.4014], ["C", "2i", 0.2866, 0.6387, 0.9315], ["C", "2i", 0.3992, 0.7167, 0.0207], ["C", "2i", 0.3884, 0.4203, 0.911], ["H", "2i", 0.0343, 0.8518, 0.2516], ["H", "2i", 0.1292, 0.0246, 0.6054], ["H", "2i", 0.1295, 0.4038, 0.1954], ["H", "2i", 0.1831, 0.6432, 0.6976], ["H", "2i", 0.3024, 0.1406, 0.3677], ["H", "2i", 0.33, 0.4433, 0.4613], ["H", "2i", 0.3172, 0.8868, 0.0355], ["H", "2i", 0.3009, 0.3552, 0.8436], ["H", "2i", 0.4398, 0.0319, 0.2181], ["O", "2i", 0.0815, 0.787, 0.8692], ["O", "2i", 0.2103, 0.5556, 0.4042], ["O", "2i", 0.4818, 0.7478, 0.4549]], "relaxed_in": "r²SCAN+rVV10", "starting_structure": "a measured one from the Crystallography Open Database"}, "values": {"r²SCAN_gap_without_the_coupling_eV": 3.35, "r²SCAN_gap_with_the_coupling_eV": 3.35, "valence_top_at": "near k = (0.5, 0.5, 0.33)", "conduction_bottom_at": "zone-boundary point k = (0.5, 0, 0)", "valence_spin_splitting_meV": 0, "valence_spin_splitting_coefficient_α_eV_Å": 0, "conduction_spin_splitting_meV": 0, "conduction_spin_splitting_coefficient_α_eV_Å": 0}, "ground_state": {"method": "r²SCAN+rVV10", "program": "dft", "energy_above_hull_meV_per_atom": 161, "magnetic_order": "none"}, "notes_on_the_results": {"notes": ["Without the coupling, neither edge is a threefold level that lies clear of the other bands, so no split-off energy is given.", "The remaining notes are on the crystal's structure and ground state.", "Its volume ends 9% smaller than in the measured structure from which it began. The calculation leaves out thermal and zero-point expansion."]}, "run_times": {"this_property": ["r²SCAN single point, 2 runs (38 atoms): 6 s (32 k-points) and 11 s (144 k-points) on 16 vCPUs (AMD EPYC).", "r²SCAN single point with band energies, 3 runs (38 atoms, 32 k-points): from 7 s (bands at 67 k-points) to 11 s (bands at 141 k-points) on 16 vCPUs (AMD EPYC), summing to 25 s.", "r²SCAN+SOC single point with band energies (38 atoms, 32 k-points, with a search for the band edges over many further k-points): 19 s on 16 vCPUs (AMD EPYC).", "Together these used 16 vCPU-minutes."]}}